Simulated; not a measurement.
{"step": "MoO2Cl2* → MoO2Cl* + Cl*", "covered_by": "Al*, 6 in the cell, or 5.4 a nm²", "face": "Mo(321)", "about": "Part of a network of reactions for the thermal atomic layer deposition of Mo on itself. The slab was cut from the crystal at rev-vdW-DF2's lattice (a = 3.149 Å), and is 8.2 Å thick, with its lowest 45% of atoms held. It has narrow (110) terraces, between close-packed steps. In rev-vdW-DF2's tests of this slab with Cl, CO and an adatom, a finer k-mesh than the energies' moved an energy of adsorption by up to 0.02 eV (0.9%), a wider cell (where the site was the same) by 0.010 eV (0.5%), and more held layers by 0.007 eV (0.4%), where the percentages are of those energies' mean size.", "method": "Plane-wave PAW DFT in our DFT code. rev-vdW-DF2 made the structures and vibrations, from starts that learned potentials proposed, and r²SCAN+rVV10, optB88-vdW and RPBE are single points on those structures. optB88-vdW is close kin to rev-vdW-DF2, so their agreement shows little. RPBE has no dispersion, so it binds large fragments too weakly, to the slab and to each other. A star marks what is adsorbed. Energies are electronic, with no zero-point energy unless they say so. PET-MAD ran with D3 dispersion. The slab is Mo66, with its lowest 30 atoms held, in a cell of 1.11 nm² by 25 Å, with a dipole correction. Its k-mesh is 2×2 shifted for structures and 3×3 for energies, which are extrapolated from a Gaussian smearing of 0.2 eV. Each energy had a search for lower electronic states. rev-vdW-DF2's also tested for a magnet, and the other methods have spin only where it found one. In a bond or a structure the slab's atoms are marked (s) and the layer's (l), and z is from the slab's highest atom under the layer alone. Atoms count as bonded within 1.22 times the sum of their covalent radii plus 0.1 Å, and hollows of different stacking aren't told apart. Wavenumbers are with the slab held still, so by the reduced mass the stretch of a bond to one of its atoms is too low, by up to about half where that atom is much the lighter. The layer is held still too, so the stretch of a heavy atom's bond to one of its light atoms can be several times too low. The layer serves as the surface. Its atoms stay near their places in the lowest arrangement found in which all touch the slab, and none of the slab's moves by over about 1.8 Å. Each energy is taken against that layer alone. Whatever the equation names is added to the whole layer. Whether such a layer would form, or last at a process's temperature, isn't tested here. Each reactant and product is at its lowest found, in a cell of its own with the whole layer.", "the_layer_alone_in_rev-vdW-DF2": {"copies_by_their_bonds": {"Al to 6 Mo": 6}, "contacts_of_bonding_length_between_copies": {"Al–Al": 6}}, "search": "The learned potential PET-MAD began 18 scans and 40 guesses with the bonds half made, and refined the lowest. DFT tried 2 of its lowest paths, and a lower one may exist. Moves between sites are taken to be faster than the step.", "known_errors": ["Against 15 barriers of small molecules on Ru, Rh, Ir and NiAl, derived from measurements (three are those of functionals that match molecular beams, one of them RPBE), the mean absolute error was 0.41 eV (46% of the mean size) in rev-vdW-DF2, 0.50 (55%) in r²SCAN+rVV10, 0.35 (39%) in optB88-vdW and 0.16 (18%) in RPBE. On average rev-vdW-DF2 put the 7 from the gas 0.56 eV (77%) too low, the 5 splittings on the surface 0.29 eV (31%) too low and the 3 recombinations 0.28 eV (22%) too high. In rev-vdW-DF2, 29 differences between them of over 0.2 eV (0.87 on average) were 58% off, and 86% had the right sign. So rev-vdW-DF2 missed our pass mark (0.2 eV and 25%, with differences under 50% off and 85% right in sign). RPBE met it. Trends between faces are barely tested. No measured case had a halogen, a precursor or a large ligand, or was on Mo or a silicide.", "In all 26 whole reactions that were checked against tabulated enthalpies (of metal halides, carbonyls and RuO₄), all four methods put the way from the gaseous precursor to the film too far uphill, by a mean 1.6 to 1.9 eV a molecule (47% to 57% of the mean size). Their spread doesn't show this error, and how it's shared among the steps is unknown.", "That check is of clean faces. Among spectators only two values were checked, water's binding among O on Ru and CO's barrier to burning among O on Rh (with 0.44 of a layer, against the measured 0.5), and the mean absolute error was 0.18 eV (20% of the mean size) in rev-vdW-DF2, 0.33 (37%) in r²SCAN+rVV10, 0.18 (21%) in optB88-vdW and 0.27 (30%) in RPBE. These are too few for a pass.", "A lower arrangement may exist. A fragment that is no step's reactant has seldom had such a start.", "Of 161 random states and tops on covered faces, a search twice as long from another seed found one lower by over 0.1 eV for 29 (18%), by 1.12 eV at most, and only a higher one for 25. It found one for 1 of the 2 that had none.", "In 14 random cases with no spin in the narrower cells, VASP's r²SCAN+rVV10 gave the saddles' heights over their two ends within 0.008 eV of this program's on average (1.0% of their mean size), and 0.04 eV at worst."], "outcome": "The top is a saddle that was converged on DFT's forces, with a negative curvature along its mode. DFT relaxations from its two sides gave the structures before and after it. Those could stop at 0.05 eV/Å, so either may be a shelf and no true minimum.", "top_above_the_reactants_eV": {"covered": {"rev-vdW-DF2": 0.54, "r²SCAN+rVV10": 0.59, "optB88-vdW": 0.53, "RPBE": 0.47, "range": "0.12 eV, 23% of their mean size (0.06 eV without RPBE)"}}, "top_above_the_free_molecule_eV": {"covered": {"rev-vdW-DF2": -4.73, "r²SCAN+rVV10": -5.06, "optB88-vdW": -4.82, "RPBE": -2.66, "range": "2.40 eV, 56% of their mean size (0.33 eV without RPBE)", "signs": "agree"}}, "rates": {"about": "By transition-state theory, at kT/h over the highest in free energy of the top and the two sides, with no tunnelling, diffusion or count of equivalent paths. Where two fragments meet, a constant is per site, and is to be multiplied by both coverages. The adsorbate's atoms vibrate harmonically on a rigid slab, with imaginary modes and those under 50 cm⁻¹ raised to that, which understates the entropy of what is loosely bound. They leave out the layer's own vibrations and the entropy of its arrangements. The products apart have no energy here, so no rise to them is counted.", "°C": [200, 300, 400], "forward": {"rev-vdW-DF2_zero_point_change_to_the_top_eV": -0.02, "rev-vdW-DF2_prefactor_over_the_top_at_300_°C_per_s": "9.3e+12", "log10_rate_constant_per_s": {"rev-vdW-DF2": [7.4, 8.4, 9.1], "r²SCAN+rVV10": [6.9, 8.0, 8.8], "optB88-vdW": [7.5, 8.5, 9.2], "RPBE": [8.1, 9.0, 9.6], "range": [1.2, 1.0, 0.8], "range_without_RPBE": [0.6, 0.5, 0.4]}}, "from_the_gas": {"about": "Of an ideal gas that is trapped at every collision, and then either leaves or takes this step, on 15 sites a nm².", "collisions_per_site_and_s_at_10_Pa": [5700.0, 5200.0, 4800.0], "log10_chance_per_collision": {"rev-vdW-DF2": [0.0, 0.0, 0.0], "r²SCAN+rVV10": [0.0, 0.0, 0.0], "optB88-vdW": [0.0, 0.0, 0.0], "RPBE": [0.0, 0.0, 0.0], "range": [0.0, 0.0, 0.0], "range_without_RPBE": [0.0, 0.0, 0.0]}}}, "in_rev-vdW-DF2": {"apart": {"MoO2Cl2*": "Mo to 2 Al and 4 Mo; Cl to 2 Mo; Cl to 1 Mo; O to 2 Al and 1 Mo; O to 2 Al"}, "along_the_path": {"before": {"eV_against_the_top_on_the_structures_mesh": -0.53, "parting_Mo1–Cl3_Å": 2.43, "bonded": "Mo to 2 Al and 4 Mo; Cl to 2 Mo; Cl to 1 Mo; O to 2 Al and 1 Mo; O to 2 Al"}, "top": {"eV_against_the_top_on_the_structures_mesh": 0.0, "parting_Mo1–Cl3_Å": 3.29, "bonded": "Mo to 2 Al and 4 Mo; Cl to 1 Mo; Cl to 2 Mo; O to 2 Al and 1 Mo; O to 2 Al"}, "after": {"eV_against_the_top_on_the_structures_mesh": -0.55, "parting_Mo1–Cl3_Å": 4.11, "bonded": "Mo to 2 Al and 3 Mo; Cl to 2 Mo; Cl to 3 Mo; O to 2 Al (×2)"}}, "at_the_top": {"bonds_to_the_slab_Å": {"Mo1–Mo(s)": [2.49, 2.88, 2.9, 3.2], "Mo1–Al(l)": [2.76, 3.05], "Cl2–Mo(s)": [2.5], "Cl3–Mo(s)": [2.5, 2.65], "O4–Al(l)": [1.86, 1.95], "O4–Mo(s)": [2.34], "O5–Al(l)": [1.83, 1.86]}, "own_bonds_Å": {"Mo1–Cl2": 2.39, "Mo1–O4": 2.11, "Mo1–O5": 2.05}, "bader_charge_e": -3.32, "bader_charges_e": {"Mo1": 0.94, "Cl2": -0.57, "Cl3": -0.62, "O4": -1.51, "O5": -1.55}, "work_function_eV": {"the_layer_alone": 4.58, "with_it": 4.62}, "wavenumbers_cm-1": "51i 57 77 91 132 163 196 229 263 299 381 392 436 463 524", "structure_Å": "Mo1 0.00 0.00 1.56; Cl2 2.10 0.51 2.59; Cl3 -1.14 3.04 2.10; O4 0.46 -2.05 1.50; O5 -1.78 -0.83 2.14; Mo(s) -0.75 0.43 -0.77; Mo(s) 1.21 -1.46 -0.63; Mo(s) 0.31 2.81 0.07; Mo(s) 2.29 1.03 0.15; Al(l) -2.98 -0.17 0.92; Al(l) -1.35 -2.39 1.22; Mo(s) -1.70 4.71 0.11; Al(l) 1.05 -3.82 0.95"}}, "notes": ["On the clean face's lowest proposed path DFT found no saddle, as it only falls towards the products, so there is no top to compare."], "doubts": ["Some of these results are doubtful; see the notes after them."], "notes_on_the_results": {"doubts": ["On PET-MAD 38 of 112 starts of MoO2Cl2* broke up, so it may split as it lands. Its state is only the lowest that stayed whole.", "In rev-vdW-DF2 2 of 5 starts of MoO2Cl2* on the clean face didn't stay as they were. The lowest of those became MoO2Cl* + Cl*, 0.04 eV above the given state, which may be short-lived.", "On PET-MAD 71 of 112 starts of MoO2Cl2* on the clean face broke up, so it may split as it lands. Its state is only the lowest that stayed whole."]}, "run_times": ["a search for a fragment's layers with the learned potential PET-MAD (90 atoms): 1,869 s on 16 vCPUs (AMD EPYC).", "anneals by molecular dynamics, and relaxations with a learned potential, and not DFT (72 atoms): 137 s on one shared H100.", "relaxations with a learned potential, and not DFT (72 atoms): 1 s on one shared H100.", "rev-vdW-DF2 relaxation of a slab in our DFT code, 3 runs (72 atoms): 75 to 156 s each on 16 vCPUs (AMD EPYC, Intel Xeon).", "rev-vdW-DF2 single point on a slab in our DFT code, with a search for lower electronic states, 3 runs (72 to 77 atoms): 49 to 683 s each on 16 vCPUs (AMD EPYC, Intel Xeon).", "a search for a fragment's poses with the learned potential PET-MAD (77 atoms): 955 s on 16 vCPUs (Intel Xeon).", "a search for a step's saddles with the learned potential PET-MAD (77 atoms): 409 s on 16 vCPUs (Intel Xeon).", "rev-vdW-DF2 search for a saddle and its ends in our DFT code, with the learned potential PET-MAD choosing the steps (77 atoms): 1,016 s on 16 vCPUs (Intel Xeon).", "r²SCAN+rVV10 single point on a slab in our DFT code, with a search for lower electronic states, 2 runs (72 to 77 atoms): 114 to 177 s each on 16 vCPUs (AMD EPYC).", "optB88-vdW single point on a slab in our DFT code, with a search for lower electronic states, 2 runs (72 to 77 atoms): 66 to 79 s each on 16 vCPUs (AMD EPYC, Intel Xeon).", "RPBE single point on a slab in our DFT code, with a search for lower electronic states, 2 runs (72 to 77 atoms): 54 s each on 16 vCPUs (AMD EPYC, Intel Xeon).", "rev-vdW-DF2 force constants of an adsorbate by finite differences in our DFT code (77 atoms): 488 s on 16 vCPUs (AMD EPYC)."]}